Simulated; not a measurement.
{"title": "Co-reactant's ligand exchange, on α-cristobalite SiO₂(101) with 4.9 single silanols per nm²: first Si₂Cl₆ binds at O–H and loses Cl as HCl; and in this step N₂H₄ replaces the grafted group's Cl with NHNH₂, releasing HCl", "sort": "co-reactant's ligand exchange", "process": "Steps of this sort occur in a co-reactant's half-cycle of atomic layer deposition. These molecules and this surface are one of many combinations that were calculated for comparison, and need not be a working process.", "equation": "O–Si(SiCl₃)Cl₂* + N₂H₄ → O–Si(SiCl₃)Cl(NHNH₂)* + HCl", "notation": "A star marks what is bound to the surface. The atoms before a grafted atom count the surface's hydrogens that its ligands have taken, and it may be bonded to more. SiCl₃ is trichlorosilyl.", "surface": "α-cristobalite SiO₂(101) with 4.9 single silanols per nm², carrying the product of O–H* + Si₂Cl₆ → O–Si(SiCl₃)Cl₂* + HCl. Its Si atom is bonded to one O of the face's own", "molecules": ["Si₂Cl₆, hexachlorodisilane (HCDS)", "N₂H₄, hydrazine", "HCl, hydrogen chloride"], "series": [{"series": "on several surfaces: first Si₂Cl₆ binds at X–H and loses Cl as HCl; and in this step N₂H₄ replaces the grafted group's Cl with NHNH₂, releasing HCl", "what_changes": "the surface", "here": "α-cristobalite SiO₂(101) with 4.9 single silanols per nm²"}, {"series": "on α-cristobalite SiO₂(101) with 4.9 single silanols per nm²: first a precursor of Si binds at O–H and loses Cl as HCl; and in this step N₂H₄ replaces the grafted group's Cl with NHNH₂, releasing HCl", "what_changes": "the rest of the precursor", "here": "Si₂Cl₆"}, {"series": "on α-cristobalite SiO₂(101) with 4.9 single silanols per nm²: first Si₂Cl₆ binds at O–H and loses Cl as HCl; and in this step HY replaces the grafted group's Cl with Y, releasing HCl", "what_changes": "the molecule HY", "here": "N₂H₄"}], "method": {"slab": "The slab was cut from the bulk crystal, with two sheets of tetrahedra. Its lowest layers are held at the bulk's places, and their cut bonds are capped with H. Its top was annealed with the learned potential PET-MAD-S 1.6, and r²SCAN+rVV10 then chose among several forms. The cell has r²SCAN+rVV10's own lattice constants. For this record DFT relaxed all but the 40 held atoms of the slab's 118 (Si₃₄H₁₅O₆₄Cl₅), in a periodic cell of 12.86 by 12.86 Å at 99° (1.63 nm²) that is 25 Å high. Any DFT that went into making the slab beforehand, as for its lattice constants, was done in our DFT code, another plane-wave PAW code.", "dft": "Plane-wave PAW DFT in VASP 6.6.1, with a cutoff of 500 eV, the Γ point alone, Gaussian smearing of 0.01 eV and a dipole correction. Each gas is one molecule in a box, at the same cutoff. The PAW datasets are VASP's Cl_h, H_GW, N_GW_new, O_GW_new and Si, whose projectors are applied in real space on slabs. Structures were converged on r²SCAN+rVV10's own forces, to 0.03 eV/Å unless a doubt says otherwise, by our optimiser, in which a learned potential only chooses the next point. Each energy is then a single point from a fresh start, with its total moment held at a whole number. Where a closed shell on a slab had orbitals that polarise easily, or a narrow gap, a start with opposed moments was tried too, and a triplet if that won, if the gap was narrow or, in r²SCAN+rVV10, if one atom had filled and empty levels close together. A molecule with a small gap was tried at other total moments. Other methods began from r²SCAN+rVV10's moments, and on a slab kept an open shell's total. The lowest state is given, and that search can miss a lower one. The values in HSE06-D3(BJ), rev-vdW-DF2 and RPBE are such single points on r²SCAN+rVV10's structures, and not those methods' own minima or saddles. RPBE has no dispersion term, so can put a state that dispersion binds, as it does a large adsorbed molecule, far too high. Short launches in RPBE start each run, seed its spins, and print the charges of r²SCAN+rVV10's orbitals, which they then hold still. Their energies and forces, of which VASP can warn, aren't used.", "search": "Paths were searched with the potential PET-MAD (PET-MAD-S 1.6, learned from r²SCAN without spin), with D3(BJ) added. From 5 choices of reacting atoms it relaxed 224 poses with the bonds half made, tried to climb from 37 of them to saddles, and drove the bonds from 20 other starts, and found 19 paths, repeats included. The choices were of these sorts: at the grafted Si, with the molecule's hydrogen going straight to the Cl; at the grafted Si, with the molecule's proton passed on by an OH bonded to one Si. A second learned potential made 184 further searches for saddles and relaxed 200 poses of the adsorbed gas. 7 of the lowest paths were then tried in DFT. The record gives one that runs downhill from the gas if there is one, and otherwise the lowest, preferring those without side reactions. Each saddle has a negative curvature in DFT, and was followed down on both sides. A lower path, or another reaction altogether, may exist. Any barrier between the gas and the path's start wasn't searched for in DFT.", "clusters": "A value “on a cluster” is the slab's in HSE06-D3(BJ), plus the named method's less HSE06-D3(BJ)'s on H8Cl2N2OSi2, which is cut from each structure around the reacting atoms, with H on its 4 cut bonds. A gas is its own cluster. Those runs are PySCF's, all-electron and scalar-relativistic (X2C), with density fitting and no counterpoise correction. The functionals are in x2c-TZVPPall with added diffuse functions, and the VV10 and rVV10 terms are evaluated on densities that were converged without them. CCSD(T) is on restricted Hartree–Fock orbitals in x2c-TZVPPall, with a frozen core, and without the empty natural orbitals that MP2 and HSE06 hardly fill. MP2 adds those orbitals and the step to x2c-QZVPPall with diffuse functions, without extrapolating. Whatever the cluster leaves out, such as most of a molecule's binding by dispersion, stays the hybrid's. In six other cases, ωB97M-V's values on a cluster lay a mean 0.07 eV (6%) from its values on the whole slab in our DFT code, mostly binding more, and 0.19 eV (25%) for one adsorption.", "zero_point_terms": "They are harmonic, from the vibrations of 11 atoms at and around the reacting bonds, with all the others held. Each is for r²SCAN+rVV10's own states, and needn't suit a method whose value is between others. DFT's are from central differences of 0.03 Å, which soften the turning of an X–H, so that a free H₂'s or HF's reads up to about 200i cm⁻¹. "}, "known_errors": ["This sort of step missed our check against measurements. Against 4 measured apparent activation energies, of silanes with silica's OH and of water with Al–CH₃, with zero-point terms added, r²SCAN+rVV10 was off by 0.27 eV on average (31% of their mean size), and too low in 2. On the same structures the error was 0.26 eV (30%) in HSE06-D3(BJ), 0.28 eV (33%) in rev-vdW-DF2, 0.48 eV (56%) in RPBE. Of 5 differences over 0.3 eV between those cases, r²SCAN+rVV10 had the right sign in 3, and was off by 0.45 eV (55%) on average. One reference was measured in supercritical CO₂, and one is our slope through two measured rates. No barrier of a metal precursor, or on a nitride, was checked. As a rough test of energies, one molecule's ligand exchanges in r²SCAN+rVV10 released this share of a whole cycle's measured heat, which includes the film's condensation: 72% for Al₂O₃. These checks, and any counts of repeated searches, are from calculations in our DFT code, another code. On our DFT code's structures for 81 cases, VASP's barriers and energies differed from that code's by a mean 0.016 eV in r²SCAN+rVV10 (1.4% of their mean size), by 0.009 eV or less in HSE06-D3(BJ) and RPBE (under 1%), and by 0.031 eV in rev-vdW-DF2 (3%). In the 38 quickest of 64 cases that were repeated whole, r²SCAN+rVV10's values differed by a median 0.013 eV (1%). But three of those searches ended with another path or site, and had values up to fourfold, or 1.5 eV, apart.", "In 97 random steps of this kind, searched with one potential, a second search with twice the tries found a path more than 0.1 eV lower, or one with no barrier, in 16, where barriers averaged 0.9 eV. Three slower ones hadn't ended, and neither search can find a mechanism that wasn't among its routes.", "In our DFT code, a finer k-mesh moved barriers and reaction energies by under 0.01 eV on average (under 1%), and by 0.17 eV at most.", "Energies are electronic ones, extrapolated to no smearing, with no zero-point, thermal or entropy terms and no spin–orbit coupling. They hold for this slab and coverage, and the slab's size wasn't varied for this case."], "doubts": ["Some of these results are doubtful; see the notes after them."], "reacting_bonds": {"site_and_mechanism": "at the grafted Si, with the molecule's hydrogen going straight to the Cl", "bonds_to_form": ["H121–Cl118", "Si112–N119"], "bonds_to_break": ["N119–H121", "Si112–Cl118"]}, "outcome": "One saddle was found on the path. The path's largest rise is from the adsorbed complex to the products apart.", "values": [{"quantity": "barrier, for a part of the step", "definition": "The energy of the saddle less that of the adsorbed complex. The path itself starts 0.10 eV above the latter, and no barrier between those two was calculated.", "eV": {"r²SCAN+rVV10": 0.66, "CCSD(T) on a cluster": 0.72, "HSE06-D3(BJ)": 0.69, "rev-vdW-DF2": 0.62, "RPBE": 0.73, "ωB97M-V on a cluster": 0.69}, "agreement": "The slab's 3 methods with dispersion span 0.07 eV, or 11% of r²SCAN+rVV10's value.", "zero_point_term_to_add_eV": {"r²SCAN+rVV10": -0.04}}, {"quantity": "saddle's energy from the gas, for a part of the step", "definition": "The energy of the saddle less that of the reactants apart. It's negative where the saddle lies below the gas's level.", "eV": {"r²SCAN+rVV10": -0.41, "CCSD(T) on a cluster": -0.25, "HSE06-D3(BJ)": -0.33, "rev-vdW-DF2": -0.39, "RPBE": 0.43, "ωB97M-V on a cluster": -0.32}, "agreement": "The slab's 3 methods with dispersion agree on the sign, and span 0.08 eV, or 20% of r²SCAN+rVV10's value. RPBE, without dispersion, has the opposite sign to r²SCAN+rVV10.", "zero_point_term_to_add_eV": {"r²SCAN+rVV10": 0.08}}, {"quantity": "largest rise", "definition": "Each method's own largest rise from one state to a later one, between the reactants and the products, among the states that it calculated. In r²SCAN+rVV10 it's from the adsorbed complex to the products apart.", "eV": {"r²SCAN+rVV10": 1.09, "CCSD(T) on a cluster": 0.98, "HSE06-D3(BJ)": 1.08, "rev-vdW-DF2": 1.01, "RPBE": 0.73, "ωB97M-V on a cluster": 1.02}, "agreement": "The slab's 3 methods with dispersion span 0.08 eV, or 7% of r²SCAN+rVV10's value.", "zero_point_term_to_add_eV": {"r²SCAN+rVV10": -0.21}}, {"quantity": "adsorption energy", "definition": "The energy of the adsorbed complex less that of the reactants apart. It's negative where the gas binds. In that state Si112–N119 formed already, though none of the step's bonds has parted. Only places near the reacting sites were searched.", "eV": {"r²SCAN+rVV10": -1.07, "CCSD(T) on a cluster": -0.97, "HSE06-D3(BJ)": -1.02, "rev-vdW-DF2": -1.01, "RPBE": -0.3, "ωB97M-V on a cluster": -1.0}, "agreement": "The slab's 3 methods with dispersion agree on the sign, and span 0.06 eV, or 6% of r²SCAN+rVV10's value. RPBE, without dispersion, has the same sign as r²SCAN+rVV10.", "zero_point_term_to_add_eV": {"r²SCAN+rVV10": 0.12}}, {"quantity": "reaction energy", "definition": "The energy of the products apart less that of the reactants apart. It's negative where the step releases energy. The surface after was relaxed from this path's end, and may not be in its lowest form.", "eV": {"r²SCAN+rVV10": 0.02, "CCSD(T) on a cluster": 0.01, "HSE06-D3(BJ)": 0.06, "rev-vdW-DF2": 0.0, "RPBE": 0.19, "ωB97M-V on a cluster": 0.02}, "agreement": "The slab's 3 methods with dispersion span 0.06 eV.", "zero_point_term_to_add_eV": {"r²SCAN+rVV10": -0.09}}, {"quantity": "reaction energy to the lowest product found", "definition": "The same equation's energy, to the lowest product of a separate search over sites and conformers, which a learned potential proposed and DFT relaxed. No path to that product was calculated. This case's series take this value. Its route or site, before it relaxed: at the grafted Si, with the molecule's hydrogen going straight to the Cl. In it Si112 is bonded to O105, N119, Cl117 and Si114; N119 is bonded to H122, N120 and Si112.", "eV": {"r²SCAN+rVV10": -0.08, "HSE06-D3(BJ)": -0.03, "rev-vdW-DF2": -0.08, "RPBE": 0.13}, "agreement": "The slab's 3 methods with dispersion agree on the sign, and span 0.05 eV. RPBE, without dispersion, has the opposite sign to r²SCAN+rVV10."}, {"quantity": "reaction energy before anything leaves", "definition": "The energy of the path's end less that of the reactants apart.", "eV": {"r²SCAN+rVV10": -0.39, "CCSD(T) on a cluster": -0.24, "HSE06-D3(BJ)": -0.31, "rev-vdW-DF2": -0.37, "RPBE": 0.26, "ωB97M-V on a cluster": -0.22}, "agreement": "The slab's 3 methods with dispersion agree on the sign, and span 0.08 eV, or 21% of r²SCAN+rVV10's value. RPBE, without dispersion, has the opposite sign to r²SCAN+rVV10.", "zero_point_term_to_add_eV": {"r²SCAN+rVV10": -0.04}}, {"quantity": "desorption energy of what leaves", "definition": "The energy of the products apart less that of the path's end. It includes the surface's relaxation afterwards, and no barrier to it was searched for.", "eV": {"r²SCAN+rVV10": 0.41, "CCSD(T) on a cluster": 0.25, "HSE06-D3(BJ)": 0.37, "rev-vdW-DF2": 0.37, "RPBE": -0.07, "ωB97M-V on a cluster": 0.25}, "agreement": "The slab's 3 methods with dispersion agree on the sign, and span 0.04 eV, or 10% of r²SCAN+rVV10's value. RPBE, without dispersion, has the opposite sign to r²SCAN+rVV10.", "zero_point_term_to_add_eV": {"r²SCAN+rVV10": -0.05}}], "notes": ["Where two minima follow each other on the path, the saddle between them wasn't located. They can differ in conformation or in bonding.", "No rate is given, since the barrier or the vibrations that were calculated don't support one.", "HSE06-D3(BJ)'s exact exchange is on VASP's coarser grid (PRECFOCK = Fast). "], "states": {"about": "All of these are r²SCAN+rVV10's, unless a key names another method. An atom's number is its place in the cell, and a bonded neighbour is any atom within about 1.3 times the sum of the covalent radii, which at a saddle can be a mere contact. Energies count from the surface before the step, with any arriving gas far away. An imaginary wavenumber is from DFT's curvature along a direction that the optimiser's model gave, so its size is roughly a lower limit. Stiff vibrations are the harmonic ones above 1300 cm⁻¹, of the atoms around the reacting bonds alone. A slab's gap and edges are those of the whole thin slab at its k-points, surface states and underside included, so they aren't the material's own. Where a molecule has no bound empty level, its LUMO is a state of its box. The dipole is the whole cell's, and is positive where its positive end is on top. Bader's charges are from VASP's smooth valence density, in basins that critic2 found, and in tests lay up to 0.23 e from those of our DFT code (about 6% of Si's, and 10% of H's). Bader's charges are left out where their basins were doubtful, and on a slab with covalent bonds between like atoms, where their signs can mislead. Hirshfeld's are on another scale, and are usually several times smaller. ", "in_order": [{"state": "the surface before the step", "is": "a minimum", "lengths_Å": {"Si112–Cl118": 2.05}, "bonded_neighbours_Å": {"Si112": "O105 1.61, Cl117 2.03, Cl118 2.05, Si114 2.34", "Cl118": "Si112 2.05"}, "hirshfeld_charges_e": {"Si112": 0.33, "Cl118": -0.08}, "gap_eV": {"r²SCAN+rVV10": 6.02, "HSE06-D3(BJ)": 6.8}, "band_edges_from_the_vacuum_eV": {"r²SCAN+rVV10": {"highest_filled": -7.78, "lowest_empty": -1.76}, "HSE06-D3(BJ)": {"highest_filled": -8.32, "lowest_empty": -1.52}}, "dipole_e_Å": -0.11}, {"state": "the arriving gas", "is": "a molecule of N₂H₄", "lengths_Å": {"N119–H121": 1.02}, "stiff_vibrations_per_cm": [1328, 1666, 1680, 3418, 3430, 3524, 3530], "bonded_neighbours_Å": {"N119": "H122 1.01, H121 1.02, N120 1.43", "H121": "N119 1.02"}, "bader_charges_e": {"N119": -0.81, "H121": 0.4}, "hirshfeld_charges_e": {"N119": -0.2, "H121": 0.1}, "homo_lumo_gap_eV": {"r²SCAN+rVV10": 5.76, "HSE06-D3(BJ)": 6.31}}, {"state": "the adsorbed complex", "is": "a minimum off the path, the lowest that was found with the gas whole, which may lie at another site", "energy_eV": -1.07, "lengths_Å": {"N119–H121": 1.03, "N119–Si112": 1.95, "H122–Si112": 2.45}, "stiff_vibrations_per_cm": [1373, 1500, 1629, 1672, 3264, 3308, 3413, 3493], "bonded_neighbours_Å": {"Si112": "O105 1.64, N119 1.95, Cl117 2.11, Cl118 2.16, Si114 2.38", "N119": "H121 1.03, H122 1.03, N120 1.45, Si112 1.95", "H121": "N119 1.03", "H122": "N119 1.03"}, "bader_charges_e": {"Si112": 2.66, "N119": -1.04, "H121": 0.5, "H122": 0.5, "sum over the atoms from the gas": 0.07}, "hirshfeld_charges_e": {"Si112": 0.32, "N119": -0.08, "H121": 0.11, "H122": 0.1}, "gap_eV": {"r²SCAN+rVV10": 5.05, "HSE06-D3(BJ)": 5.78}, "dipole_e_Å": -0.23}, {"state": "the path's start", "is": "a minimum", "energy_eV": -0.97, "lengths_Å": {"H121–Cl118": 2.78, "Si112–N119": 2.03, "N119–H121": 1.02, "Si112–Cl118": 2.11}}, {"state": "the saddle", "is": "a saddle", "energy_eV": -0.41, "lengths_Å": {"H121–Cl118": 1.94, "Si112–N119": 1.88, "N119–H121": 1.06, "Si112–Cl118": 2.97}, "angles_deg": {"N119–H121–Cl118": 137, "Si112–Cl118–H121": 52, "H121–N119–Si112": 101, "Cl118–Si112–N119": 67}, "stiff_vibrations_per_cm": [1323, 1376, 1549, 1679, 2752, 3316, 3383, 3495], "bonded_neighbours_Å": {"Si112": "O105 1.60, N119 1.88, Cl117 2.07, Si114 2.34", "Cl118": "none", "N119": "H122 1.02, H121 1.06, N120 1.45, Si112 1.88", "H121": "N119 1.06"}, "hirshfeld_charges_e": {"Si112": 0.38, "Cl118": -0.3, "N119": -0.06, "H121": 0.09}, "gap_eV": {"r²SCAN+rVV10": 4.49, "HSE06-D3(BJ)": 5.36}, "dipole_e_Å": 0.29}, {"state": "intermediate 1", "is": "a minimum", "energy_eV": -0.42, "lengths_Å": {"H121–Cl118": 1.76, "Si112–N119": 1.84, "N119–H121": 1.12, "Si112–Cl118": 3.39}}, {"state": "the path's end", "is": "a minimum", "energy_eV": -0.39, "lengths_Å": {"H121–Cl118": 1.4, "Si112–N119": 1.76, "N119–H121": 1.54, "Si112–Cl118": 3.89}, "stiff_vibrations_per_cm": [1319, 1394, 1546, 1668, 3370, 3418, 3506], "bonded_neighbours_Å": {"Si112": "O105 1.60, N119 1.76, Cl117 2.04, Si114 2.34", "Cl118": "H121 1.40", "N119": "H122 1.02, N120 1.45, Si112 1.76", "H121": "Cl118 1.40"}, "bader_charges_e": {"Si112": 2.32, "Cl118": -0.52, "N119": -1.15, "H121": 0.41}, "hirshfeld_charges_e": {"Si112": 0.38, "Cl118": -0.18, "N119": -0.14, "H121": 0.05}, "gap_eV": {"r²SCAN+rVV10": 5.23, "HSE06-D3(BJ)": 6.21}, "dipole_e_Å": 0.21}, {"state": "the surface after the step", "is": "a minimum", "lengths_Å": {"Si112–N119": 1.71}, "stiff_vibrations_per_cm": [1325, 1422, 1652, 3383, 3495, 3502], "bonded_neighbours_Å": {"Si112": "O105 1.61, N119 1.71, Cl117 2.05, Si114 2.33", "N119": "H122 1.01, N120 1.43, Si112 1.71"}, "bader_charges_e": {"Si112": 2.56, "N119": -1.21}, "hirshfeld_charges_e": {"Si112": 0.36, "N119": -0.2}, "gap_eV": {"r²SCAN+rVV10": 5.23, "HSE06-D3(BJ)": 6.11}, "band_edges_from_the_vacuum_eV": {"r²SCAN+rVV10": {"highest_filled": -6.72, "lowest_empty": -1.49}, "HSE06-D3(BJ)": {"highest_filled": -7.41, "lowest_empty": -1.3}}, "dipole_e_Å": 0.09}, {"state": "the leaving gas", "is": "a molecule of HCl", "lengths_Å": {"H121–Cl118": 1.28}, "stiff_vibrations_per_cm": [2974], "bonded_neighbours_Å": {"Cl118": "H121 1.28", "H121": "Cl118 1.28"}, "bader_charges_e": {"Cl118": -0.29, "H121": 0.29}, "hirshfeld_charges_e": {"Cl118": -0.11, "H121": 0.11}, "homo_lumo_gap_eV": {"r²SCAN+rVV10": 7.8, "HSE06-D3(BJ)": 8.31}}]}, "structures": {"about": "Positions in Å of the reacting groups and the atoms that hold them, with the vacuum along +z. The slab is periodic in its plane, so two bonded atoms may be printed a cell apart. The minima and saddles are r²SCAN+rVV10's.", "the path's start": "O105 4.89 11.54 14.21; Si112 4.89 11.69 15.84; Si114 5.80 13.86 16.17; Cl117 6.45 10.82 16.97; Cl118 3.05 12.28 16.71; N119 4.15 9.80 15.89; N120 3.01 9.57 15.04; H121 3.87 9.63 16.85; H122 4.89 9.15 15.64; H123 2.68 8.62 15.20; H124 3.38 9.57 14.09", "the saddle": "O105 4.89 11.60 14.13; Si112 5.26 11.73 15.67; Si114 5.93 13.84 16.43; Cl117 6.83 10.45 16.07; Cl118 2.77 13.25 16.22; N119 3.94 10.70 16.51; N120 3.25 9.83 15.57; H121 3.24 11.45 16.79; H122 4.33 10.19 17.31; H123 2.70 9.18 16.12; H124 3.95 9.29 15.05", "the path's end": "O105 4.89 11.59 14.12; Si112 5.28 11.66 15.67; Si114 5.81 13.84 16.34; Cl117 6.87 10.44 16.09; Cl118 1.86 13.12 16.82; N119 3.87 11.00 16.50; N120 3.06 10.08 15.72; H121 2.86 12.15 16.70; H122 4.10 10.62 17.42; H123 2.34 9.72 16.33; H124 3.63 9.31 15.38"}, "notes_on_the_results": {"doubts": ["N119–H121 parted between intermediate 1 and the path's end, where no saddle was located, so the saddles given are those of other parts of the step."]}, "run_times": ["search for the lowest product with the learned potential PET-MAD and D3(BJ), 2 runs (120 to 124 atoms): 371 to 562 s each on 16 vCPUs (AMD EPYC).", "first guesses at the step's saddles with the learned potential PET-MAD and D3(BJ), 2 runs (120 to 124 atoms): 309 to 351 s each on 16 vCPUs (AMD EPYC, Intel Xeon).", "relaxations with a learned potential, and not DFT, 3 runs (118 to 124 atoms): 37 to 65 s each on one shared H100.", "checks of the proposed structures with the learned potential PET-MAD and D3(BJ), 3 runs (120 to 124 atoms): 34 to 241 s each on 8 vCPUs (Intel Xeon).", "search for the step's paths with the learned potential PET-MAD and D3(BJ) (124 atoms): 5,063 s on 16 vCPUs (AMD EPYC).", "searches for saddles and their ends with a learned potential, and not DFT, 3 runs (124 atoms): 48 to 444 s each on one shared H100.", "single points of a molecule or a capped cluster in HSE06-D3(BJ), ωB97M-V, r²SCAN+rVV10, in a triple-zeta basis, in PySCF, 7 runs (2 to 15 atoms): 8 to 106 s each on 8 vCPUs (AMD EPYC, Intel Xeon).", "CCSD(T) of a molecule or a capped cluster in a triple-zeta basis, with MP2 in a quadruple-zeta one, in PySCF, 4 runs (2 to 13 atoms): 7 to 146 s each on 8 vCPUs (AMD EPYC, Intel Xeon).", "CCSD(T) of a molecule or a capped cluster in a triple-zeta basis, with MP2 in a quadruple-zeta one, in PySCF, 3 runs (15 atoms): 155 to 233 s each on 16 vCPUs (AMD EPYC)."]}